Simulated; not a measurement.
{"formula": "SrLaAgSe2S", "space_group": "Cmcm", "property": "point defect", "of": {"defect": "S vacancy"}, "method": {"name": "HSE06 supercell at one k-point, with the atoms held where r²SCAN+rVV10 left them after a search in PBEsol, and corrected for its size", "program": "VASP 6.6.1, with our DFT code for the band gap and the permittivities, and pydefect 0.10.1 for the correction", "known_error": "Seven anion vacancies' levels were 0.5 eV from measured ones on average."}, "notes": ["Charges from +2 to 0 were calculated, in a supercell of 60 atoms whose images lie 10.8 Å apart. There, at one mean-value k-point, away from Γ, VASP relaxed six defect structures with PBEsol, and then, with r²SCAN+rVV10, the best at each charge that the defect held. A relaxation stops, often at its first step in the second functional, once it is predicted to gain under 4 meV more in the first or 8 meV in the second, and that gain is counted. One that runs out of steps may have up to 50 meV left. The size correction (after Kumagai and Oba) uses a static permittivity of 12.6 to 18.0 by axis.", "The remaining notes are on the crystal's structure and ground state.", "r²SCAN+rVV10 puts Cu's and Ag's filled d levels too high, so such a compound's gap is typically 0.6 to 1.1 eV too narrow, and can close."], "caution": "Some of these results are doubtful; see the notes after them.", "structure": {"cell": {"a": 4.251, "b": 13.63, "c": 10.77}, "sites": [["Ag", "4c", 0, 0.4772, 0.25], ["Sr", "4c", 0, 0.7426, 0.25], ["La", "4a", 0, 0, 0], ["Se", "8f", 0, 0.352, 0.065], ["S", "4c", 0, 0.0852, 0.25]], "relaxed_in": "r²SCAN+rVV10", "starting_structure": "a calculated one from the Open Quantum Materials Database"}, "values": {"host_band_gap_eV": 2.31, "stable_charges": [2, 1, 0], "further_charges_may_be_stable": true, "transition_levels": [{"charges": "+2/+1", "above_valence_band_eV": 0.89, "below_conduction_band_eV": 1.42}, {"charges": "+1/0", "above_valence_band_eV": 0.95, "below_conduction_band_eV": 1.36}]}, "ground_state": {"method": "r²SCAN+rVV10", "program": "our DFT code", "energy_above_hull_meV_per_atom": 26, "magnetic_order": "none"}, "notes_on_the_results": {"notes": ["VASP then ran HSE06 on three of the defect's structures and on the perfect cell, with the atoms held. Those are the states that were stable in r²SCAN or might become so, and the hybrid hasn't tested any other charge. The valence-band top is the perfect cell's highest level, moved by r²SCAN's step from its k-point to the true top, and the gap of 2.3 eV is HSE06's by our DFT code.", "As the Fermi level rises through the gap, the defect's charge goes from +2 to +1, then 0. (+2/+1) lies 0.89 eV above the valence-band top and 1.42 eV below the conduction-band bottom. (+1/0) lies 0.95 eV above the valence-band top and 1.36 eV below the conduction-band bottom. No negative state was found to be stable in the gap.", "Counting from the valence-band top, the study from r²SCAN+rVV10's energies, in the same gap, has (+2/0) at 0.78 eV.", "At a charge of +2, its 2 nearest Ag (at first 2.59 Å away) move about 0.3 Å outwards, its 2 nearest La (at first 2.93 Å away) move about 0.15 Å outwards, and its 2 nearest Sr (at first 3.02 Å away) move about 0.2 Å outwards. At a charge of +1, with one unpaired electron and 56% of the atoms' spin on two Ag and two La, its 2 nearest Ag (at first 2.59 Å away) move about 0.05 Å inwards, its 2 nearest La (at first 2.93 Å away) move about 0.1 Å outwards, and its 2 nearest Sr (at first 3.02 Å away) move about 0.1 Å outwards. At a charge of 0, its 2 nearest Ag (at first 2.59 Å away) move about 0.7 Å inwards, its 2 nearest La (at first 2.93 Å away) move about 0.15 Å outwards, and its 2 nearest Sr (at first 3.02 Å away) move about 0.05 Å outwards.", "Much of the conduction-band bottom lies on La, whose 4f levels r²SCAN+rVV10 misplaces, so the defect's levels are less sure than usual. No run was made at a negative charge, since the search stops where PBEsol shows no level of the defect's own for more electrons, so such a state isn't ruled out.", "The study in r²SCAN has these doubts, which the hybrid hasn't tested. With the Fermi level at the valence-band top, Se on S's site and a distant vacancy of Se together cost 0.6 eV less, so there this vacancy may turn into such a pair.", "The charge +1 is stable by only 0.03 eV, which is within this method's error, so it may not be stable at all."]}, "run_times": {"this_property": ["Our DFT code, r²SCAN single point, 2 runs (12 atoms): 12 s (48 k-points) and 20 s (144 k-points) on 4 vCPUs (AMD EPYC).", "Our DFT code, r²SCAN single point with band energies, 2 runs (12 atoms, 48 k-points): 16 s (bands at 16 k-points) and 19 s (bands at 52 k-points) on 4 vCPUs (AMD EPYC).", "Our DFT code, HSE06 single point with band energies (12 atoms, 48 k-points, bands at 2 k-points): 2.5 min on 16 vCPUs (AMD EPYC).", "Our DFT code, r²SCAN single point with band energies (12 atoms, 96 k-points, bands at 4 k-points): 20 s on 4 vCPUs (AMD EPYC).", "Our DFT code, r²SCAN DFPT Γ-point phonons, permittivity and Born charges with their ground state (12 atoms, 81 k-points, further k-points of its own for the field's response): 72 s on 16 vCPUs (AMD EPYC).", "pydefect, finite-size charge corrections, 8 runs: 2 to 3 s each on 4 vCPUs (AMD EPYC), summing to 18 s.", "Its runs, timed or not, include those on the perfect crystal, and the semilocal search for the defect's structures."]}}